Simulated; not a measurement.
{"step": "MoCl4* + SiH3* → MoCl3* + SiH3Cl*", "face": "hexagonal MoSi₂(10-11)", "about": "Part of a network of reactions for the thermal atomic layer deposition of MoSi2 on itself. The slab was cut from the crystal at rev-vdW-DF2's lattice (a = 4.612, c = 6.600 Å), and is 6.8 Å thick, with its lowest 45% of atoms held and Si outermost. In rev-vdW-DF2 it had the lowest surface energy, by only 0.7%, of 24 endings of 6 low-index faces that aren't polar, each in its smallest cell, at chemical potentials midway between those of the film's equilibria with its two neighbouring solids. In rev-vdW-DF2's tests of this slab with Cl, CO and an adatom, a finer k-mesh than the energies' moved an energy of adsorption by up to 0.02 eV (1.5%), a wider cell (where the site was the same) by 0.02 eV (1.3%), and more held layers by 0.03 eV (2.0%), where the percentages are of those energies' mean size. The solid MoSi2 of a cycle's reactions is the usual form, against which this one's static energy is +0.028 eV an atom in rev-vdW-DF2. The film is taken to be this form of the crystal, though it may grow in another, or be amorphous.", "method": "Plane-wave PAW DFT in our DFT code. rev-vdW-DF2 made the structures and vibrations, from starts that learned potentials proposed, and r²SCAN+rVV10, optB88-vdW and RPBE are single points on those structures. optB88-vdW is close kin to rev-vdW-DF2, so their agreement shows little, and RPBE has no dispersion, so it binds large fragments too weakly. A star marks what is adsorbed. Each fragment is alone in its cell on a clean face, where a film that grows is crowded and rough. Energies are electronic, with no zero-point energy unless they say so. The slab is Mo18Si42, with its lowest 27 atoms held, in a cell of 1.07 nm² by 22.5 Å, with a dipole correction. Its k-mesh is 2×2 shifted for structures and 3×3 for energies, which are extrapolated from a Gaussian smearing of 0.2 eV. Each energy had a search for lower electronic states. rev-vdW-DF2's also tested for a magnet, and the other methods have spin only where it found one. Wavenumbers are with the slab held still, so by the reduced mass the stretch of a bond to one of its atoms is too low, by up to about half where that atom is much the lighter. Reactants and products are each at their lowest found, and apart, from runs that aren't among those timed here. For a metal complex that any cycle doses, a whole silane, H2, O2, O3 and N2O, that is only among the forms in which it lands from the gas. Atoms count as bonded within 1.22 times the sum of their covalent radii plus 0.1 Å, and hollows of different stacking aren't told apart.", "search": "The learned potential PET-MAD began 36 scans and 80 guesses with the bonds half made, and refined the lowest, which it also tried at 24 other places. Another learned potential climbed from 32 copies of the lowest tops. DFT tried 3 of the lowest paths, and a lower one may exist. Moves between sites and conformers are taken to be faster than the step. One calculator jumped between all these structures, which is the likely cause of any warning on its trajectory's energy.", "known_errors": ["Against 15 barriers of small molecules on Ru, Rh, Ir and NiAl, derived from measurements (three are those of functionals that match molecular beams, one of them RPBE), the mean absolute error was 0.41 eV (46% of the mean size) in rev-vdW-DF2, 0.50 (55%) in r²SCAN+rVV10, 0.35 (39%) in optB88-vdW and 0.16 (18%) in RPBE. On average rev-vdW-DF2 put the 7 from the gas 0.56 eV (77%) too low, the 5 splittings on the surface 0.29 eV (31%) too low and the 3 recombinations 0.28 eV (22%) too high. In rev-vdW-DF2, 29 differences between them of over 0.2 eV (0.87 on average) were 58% off, and 86% had the right sign. So rev-vdW-DF2 missed our pass mark (0.2 eV and 25%, with differences under 50% off and 85% right in sign). RPBE met it. Trends between faces are barely tested. No measured case had a halogen, a precursor or a large ligand, or was on Mo or a silicide.", "In all 26 whole reactions that were checked against tabulated enthalpies (of metal halides, carbonyls and RuO₄), all four methods put the way from the gaseous precursor to the film too far uphill, by a mean 1.6 to 1.9 eV a molecule (47% to 57% of the mean size). Their spread doesn't show this error, and how it's shared among the steps is unknown.", "A random 162 steps were searched again on PET-MAD alone, about three times as hard and from another seed. In rev-vdW-DF2 its top was over 0.1 eV lower (about 14% of a typical barrier) in 24, and that much higher in 11. Only 10 of the lower ones were converged saddles that lead to the products, and those were at most 0.5 eV lower.", "As a test of the program alone, VASP made r²SCAN+rVV10 single points on the same structures for 1099 steps of smaller fragments without spin. Its barriers differed from our DFT code's by a mean 0.004 eV (0.6% of their mean size), and by at most 0.03."], "outcome": "The top is a saddle that was converged on DFT's forces, with a negative curvature along its mode. DFT relaxations from its two sides gave the structures before and after it. Those could stop at 0.05 eV/Å, so either may be a shelf and no true minimum.", "top_above_the_reactants_eV": {"r²SCAN+rVV10": 1.91, "optB88-vdW": 1.5}, "reaction_energy_eV": {"rev-vdW-DF2": -0.03, "r²SCAN+rVV10": 0.2, "optB88-vdW": -0.21, "RPBE": -0.28, "range": "0.48 eV, 267% of their mean size (0.41 eV without RPBE)", "signs": "differ"}, "rates": {"about": "By transition-state theory, at kT/h over the highest in free energy of the top and the two sides, with no tunnelling, diffusion or count of equivalent paths. Where two fragments meet, a constant is per site, and is to be multiplied by both coverages. The adsorbate's atoms vibrate harmonically on a rigid slab, with imaginary modes and those under 50 cm⁻¹ raised to that, which understates the entropy of what is loosely bound.", "°C": [200, 300, 400], "forward": {"rev-vdW-DF2_zero_point_change_to_the_top_eV": -0.02, "rev-vdW-DF2_prefactor_over_the_top_at_300_°C_per_s": "1.7e+12", "log10_rate_constant_per_s": {"rev-vdW-DF2": [-4.2, -1.3, 0.7], "r²SCAN+rVV10": [-8.0, -4.4, -2.0], "optB88-vdW": [-3.6, -0.8, 1.1], "RPBE": [-4.2, -1.4, 0.7], "range": [4.4, 3.6, 3.1], "range_without_RPBE": [4.4, 3.6, 3.1]}}, "backward": {"rev-vdW-DF2_zero_point_change_to_the_top_eV": -0.07, "rev-vdW-DF2_prefactor_over_the_top_at_300_°C_per_s": "5.6e+10", "log10_rate_constant_per_s": {"rev-vdW-DF2": [-5.5, -2.7, -0.7], "r²SCAN+rVV10": [-6.8, -3.7, -1.6], "optB88-vdW": [-6.8, -3.8, -1.6], "RPBE": [-8.2, -4.9, -2.6], "range": [2.7, 2.2, 1.9], "range_without_RPBE": [1.3, 1.1, 0.9]}}}, "in_rev-vdW-DF2": {"apart": {"MoCl4*": "Mo to 1 Mo and 3 Si; Cl to 1 Si; Cl to 1 Mo and 1 Si", "SiH3*": "Si to 1 Mo and 1 Si; H to 1 Mo", "MoCl3*": "Mo to 2 Mo and 3 Si; Cl to 1 Si; Cl to 1 Mo and 1 Si", "SiH3Cl*": "no bond to the slab"}, "along_the_path": {"before": {"eV_against_the_top_on_the_structures_mesh": -0.39, "parting_Mo1–Cl3_Å": 2.36, "forming_Cl3–Si6_Å": 3.06, "bonded": "Mo to 1 Mo and 2 Si; Cl to 1 Si (×2); Si to 1 Si"}, "top": {"eV_against_the_top_on_the_structures_mesh": 0.0, "parting_Mo1–Cl3_Å": 2.45, "forming_Cl3–Si6_Å": 2.41, "bonded": "Mo to 1 Mo and 2 Si; Cl to 1 Si (×2); Si to 2 Si; H to 1 Si"}, "after": {"eV_against_the_top_on_the_structures_mesh": -1.12, "parting_Mo1–Cl3_Å": 4.64, "forming_Cl3–Si6_Å": 2.07, "bonded": "Mo to 2 Mo and 2 Si; Cl to 1 Si (×2); Si to 1 Si; H to 2 Si"}}, "at_the_top": {"bonds_to_the_slab_Å": {"Mo1–Mo(s)": [2.48], "Mo1–Si(s)": [2.66, 3.12], "Cl2–Si(s)": [2.5], "Cl4–Si(s)": [2.28], "Si6–Si(s)": [2.4, 2.81], "H9–Si(s)": [1.78]}, "own_bonds_Å": {"Mo1–Cl2": 2.43, "Mo1–Cl3": 2.45, "Mo1–Cl4": 2.54, "Mo1–Cl5": 2.36, "Cl3–Si6": 2.41, "Si6–H7": 1.49, "Si6–H8": 1.5, "Si6–H9": 1.7}, "bader_charge_e": -1.05, "bader_charges_e": {"Mo1": 1.13, "Cl2": -0.53, "Cl3": -0.58, "Cl4": -0.62, "Cl5": -0.52, "Si6": 1.87, "H7": -0.6, "H8": -0.61, "H9": -0.59}, "work_function_eV": {"clean": 5.07, "with_it": 5.16}, "d_band_centre_of_the_bonded_atoms_when_clean_eV": -0.1, "largest_move_of_a_slab_atom_Å": 0.29, "wavenumbers_cm-1": "40i 47 61 79 94 103 128 137 159 166 180 202 215 230 256 277 282 327 394 536 590 805 832 959 1112 2110 2135", "structure_Å": "Mo1 0.00 0.00 1.41; Cl2 0.73 2.04 2.52; Cl3 -1.99 0.75 2.65; Cl4 2.48 -0.38 1.75; Cl5 -0.05 -2.27 2.08; Si6 -3.89 -0.50 1.85; H7 -3.28 -1.76 2.36; H8 -4.85 0.12 2.81; H9 -4.96 -1.36 0.85; Mo(s) 0.07 0.35 -1.04; Si(s) -1.91 -1.14 -0.05; Si(s) 1.09 2.62 0.11; Si(s) 2.52 -0.41 -0.53; Si(s) -3.80 0.88 -0.11; Si(s) -4.97 -1.48 -0.93"}}, "notes": ["SiH3Cl* is taken as it lands from the gas, with no full bond from its Si to the slab. A form with one may be much lower, and may be the one in which it lands on another face.", "Past the top further bonds part, to give MoCl3* + SiH2Cl* + H*, so the path doesn't end at the equation's products, and any backward rate follows only from detailed balance."], "notes_on_the_results": {"doubts": ["MoCl4* moves an atom of the slab by 0.96 Å, so it doesn't simply lie on the face as that was cut.", "MoCl3* moves an atom of the slab by 0.91 Å, so it doesn't simply lie on the face as that was cut."]}, "run_times": ["a search for a fragment's poses with the learned potential PET-MAD (65 atoms): 830 s on 16 vCPUs (Intel Xeon).", "a search for a step's saddles with the learned potential PET-MAD (69 atoms): 4,608 s on 16 vCPUs (Intel Xeon).", "rev-vdW-DF2 search for a saddle and its ends in our DFT code, with the learned potential PET-MAD choosing the steps, 2 runs (69 atoms): 809 to 8,755 s each on 16 vCPUs (Intel Xeon).", "rev-vdW-DF2 relaxation of a slab in our DFT code (60 atoms): 35 s on 16 vCPUs (Intel Xeon).", "rev-vdW-DF2 single point on a slab in our DFT code, with a search for lower electronic states, 3 runs (60 to 69 atoms): 17 to 223 s each on 16 vCPUs (AMD EPYC).", "r²SCAN+rVV10 single point on a slab in our DFT code, with a search for lower electronic states, 2 runs (60 to 69 atoms): 61 to 104 s each on 16 vCPUs (AMD EPYC, Intel Xeon).", "optB88-vdW single point on a slab in our DFT code, with a search for lower electronic states, 2 runs (60 to 69 atoms): 26 to 101 s each on 16 vCPUs (AMD EPYC, Intel Xeon).", "RPBE single point on a slab in our DFT code, with a search for lower electronic states, 2 runs (60 to 69 atoms): 22 to 34 s each on 16 vCPUs (AMD EPYC, Intel Xeon).", "searches for saddles and their ends with a learned potential, and not DFT (69 atoms): 31 s on one shared H100.", "rev-vdW-DF2 force constants of an adsorbate by finite differences in our DFT code, 2 runs (69 atoms): 232 to 535 s each on 16 vCPUs (AMD EPYC)."]}